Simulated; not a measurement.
{"formula": "NbVCrRu", "space_group": "P4mm", "property": "electric field gradients and quadrupole couplings", "method": {"name": "r²SCAN", "program": "dft", "known_error": "In our tests on 74 crystals, none a known magnet or with a U, 83 quadrupole couplings lay typically 10% from the measured ones, but small ones can be far off, and in four salts with nearly degenerate d orbitals Fe's Mössbauer splittings were mostly 1.6 to 3 times too large."}, "notes": ["The gradients are for atoms at rest. Vzz is the tensor's principal value of largest size. A coupling is the size of eQVzz/h, for the isotope's tabulated quadrupole moment Q (Stone, IAEA, INDC(NDS)-0833, 2021).", "The gradients are those of the magnetic state, whose order, uneven filling of the orbitals or slight distortion can give a site a gradient or an asymmetry that the structure's symmetry forbids. Where it makes a site's atoms differ, the largest is given. An NQR line leaves out the hyperfine field of that order, which would split it.", "The remaining notes are on the crystal's structure and ground state.", "r²SCAN puts the magnetic metals Cr, Fe and Co too low in energy beside many of their compounds, so one that has been made can seem unstable, most of all where that element is among its competing phases."], "caution": "Some of these results are doubtful; see the notes after them.", "structure": {"cell": {"a": 3.033, "c": 6.121}, "sites": [["Nb", "1a", 0, 0, 0], ["V", "1a", 0, 0, 0.4812], ["Cr", "1b", 0.5, 0.5, 0.2548], ["Ru", "1b", 0.5, 0.5, 0.7302]], "relaxed_in": "r²SCAN", "starting_structure": "a calculated one from the Alexandria database"}, "values": {"sites": {"Nb": {"Vzz_1e21_V_per_m2": 0.68, "asymmetry": 0.0, "Vzz_axis": "along c (towards a neighbouring V)", "isotope": "93Nb", "quadrupole_coupling_size_MHz": 5.27, "highest_NQR_line_MHz": 0.879}, "V": {"Vzz_1e21_V_per_m2": -1.07, "asymmetry": 0.0, "isotope": "51V", "quadrupole_coupling_size_MHz": 1.34, "highest_NQR_line_MHz": 0.288}, "Cr": {"Vzz_1e21_V_per_m2": 1.68, "asymmetry": 0.0, "isotope": "53Cr", "quadrupole_coupling_size_MHz": 6.11, "highest_NQR_line_MHz": 3.05}, "Ru": {"Vzz_1e21_V_per_m2": -1.2, "asymmetry": 0.0, "isotope": "101Ru", "quadrupole_coupling_size_MHz": 13.3, "highest_NQR_line_MHz": 4.0}}}, "ground_state": {"method": "r²SCAN", "program": "dft", "energy_above_hull_meV_per_atom": 78, "magnetic_order": "ferrimagnetic", "kind_of_order_is_decided_in_this_method": false}, "notes_on_the_results": {"notes": ["By Löwdin's projections, Nb's d orbitals hold 4.27 electrons, and dxy + dx²−y² − (dxz + dyz)/2 − dz² is +0.03, with z along the axis of Vzz. These counts move charge from anions to cations, so they compare only between sites with like neighbours, and to about 0.03 electron. A positive imbalance makes Vzz more positive, but uneven p orbitals, which aren't counted, often outweigh it.", "At V, Cr and Ru, a coarser mesh of k-points may change the gradient by up to a quarter, or by 0.04 × 10²¹ V/m² where it is small.", "The remaining notes are on the crystal's structure and ground state.", "DFT often gives a metal weak moments that the real one lacks, so this one's may not be real."]}, "run_times": {"this_property": ["r²SCAN single point with electric field gradients, 2 runs (4 atoms, spin-polarised): 69 s (7,056 k-points) and 2.4 min (17,576 k-points) on 16 vCPUs (AMD EPYC).", "r²SCAN single point (4 atoms, 3,872 k-points, spin-polarised): 6.0 min on 4 vCPUs (Intel Xeon).", "Together these used 80 vCPU-minutes."]}}